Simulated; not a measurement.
{"formula": "LaCuAg2", "space_group": "C2/c", "property": "electric field gradients and quadrupole couplings", "method": {"name": "r²SCAN", "program": "dft", "known_error": "In our tests on 74 crystals, 83 quadrupole couplings of various elements lay typically 10% from the measured ones, and within 25% four times in five, though small ones can be far off."}, "notes": ["The gradients are for atoms at rest. Vzz is the tensor's principal value of largest size. A coupling is the size of eQVzz/h, for the isotope's tabulated quadrupole moment Q (Stone, IAEA, INDC(NDS)-0833, 2021)."], "caution": "Some of these results are doubtful; see the notes after them.", "values": {"sites": {"La": {"Vzz_1e21_V_per_m2": -6.94, "asymmetry": 0.42, "isotope": "139La", "quadrupole_coupling_size_MHz": 34.6, "highest_NQR_line_MHz": 7.27}, "Cu": {"Vzz_1e21_V_per_m2": 7.28, "asymmetry": 0.13, "Vzz_axis": "at 74° to its shortest bond (to Ag)", "isotope": "63Cu", "quadrupole_coupling_size_MHz": 38.7, "highest_NQR_line_MHz": 19.4}, "Ag": {"Vzz_1e21_V_per_m2": -7.88, "asymmetry": 0.36}}}, "structure": {"cell": {"a": 5.447, "b": 13.267, "c": 5.349, "beta": 120.11}, "sites": [["La", "4e", 0, 0.114, 0.25], ["Cu", "4e", 0, 0.4977, 0.25], ["Ag", "8f", 0.1696, 0.3356, 0.086]], "relaxed_in": "r²SCAN", "starting_structure": "a calculated one from the Alexandria database"}, "ground_state": {"method": "r²SCAN", "program": "dft", "energy_above_hull_meV_per_atom": 38, "magnetic_order": "none"}, "notes_on_the_results": {"notes": ["By Löwdin's projections, Cu's d orbitals hold 9.75 electrons, and dxy + dx²−y² − (dxz + dyz)/2 − dz² is +0.02, with z along the axis of Vzz. These counts move charge from anions to cations, so they compare only between sites with like neighbours, and to about 0.03 electron. A positive imbalance makes Vzz more positive, but uneven p orbitals, which aren't counted, often outweigh it.", "At La and Ag, a coarser mesh of k-points may change the gradient by up to a quarter, or by 0.04 × 10²¹ V/m² where it is small."]}, "run_times": {"this_property": ["r²SCAN single point with electric field gradients, 2 runs (8 atoms): 27 s (1,152 k-points) and 53 s (2,700 k-points) on 16 vCPUs.", "r²SCAN single point (8 atoms, 540 k-points): 19 s on 16 vCPUs (AMD EPYC).", "Together these used 26 vCPU-minutes."]}}